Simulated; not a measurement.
{"formula": "Sr2CrSbO6", "space_group": "Fm-3m", "property": "electric field gradients and quadrupole couplings", "method": {"name": "r²SCAN+U (U = 1 eV on Cr)", "program": "dft", "known_error": "In our tests on 74 crystals, none a known magnet or with a U, 83 quadrupole couplings lay typically 10% from the measured ones, but small ones can be far off, and in four salts with nearly degenerate d orbitals Fe's Mössbauer splittings were mostly 1.6 to 3 times too large."}, "notes": ["The gradients are for atoms at rest. Vzz is the tensor's principal value of largest size. A coupling is the size of eQVzz/h, for the isotope's tabulated quadrupole moment Q (Stone, IAEA, INDC(NDS)-0833, 2021).", "Spin–orbit coupling is left out, which can move the gradients at and beside Sb. In our tests it moved some heavy elements' by next to nothing, and Bi's in Bi₂Se₃ by over half.", "The gradients are those of the magnetic state, whose order, uneven filling of the orbitals or slight distortion can give a site a gradient or an asymmetry that the structure's symmetry forbids. Where it makes a site's atoms differ, the largest is given. An NQR line leaves out the hyperfine field of that order, which would split it.", "The remaining notes are on the crystal's structure and ground state.", "In our tests on oxides, the gap in r²SCAN with a U missed measured ones by 0.5 eV on average, and was about as often too wide as too narrow.", "r²SCAN+U can choose the wrong magnetic order, or give one to a crystal that really has none."], "caution": "The crystal's structure or ground state is in some doubt; see the notes after the results.", "structure": {"cell": {"a": 7.888}, "sites": [["Sr", "8c", 0.25, 0.25, 0.25], ["Cr", "4a", 0, 0, 0], ["Sb", "4b", 0.5, 0.5, 0.5], ["O", "24e", 0.2512, 0, 0]], "relaxed_in": "r²SCAN+U (U = 1 eV on Cr)", "starting_structure": "a calculated one from the Materials Project"}, "values": {"sites": {"Sr": {"Vzz_1e21_V_per_m2": 0.0}, "Cr": {"Vzz_1e21_V_per_m2": -0.01, "asymmetry": 0.0, "isotope": "53Cr", "quadrupole_coupling_size_MHz": 0.035, "highest_NQR_line_MHz": 0.018}, "Sb": {"Vzz_1e21_V_per_m2": 0.013, "asymmetry": 0.0, "isotope": "121Sb", "quadrupole_coupling_size_MHz": 0.177, "highest_NQR_line_MHz": 0.053}, "O": {"Vzz_1e21_V_per_m2": 9.93, "asymmetry": 0.0, "Vzz_axis": "along ⟨100⟩ (along its bonds to Cr and Sb)", "isotope": "17O", "quadrupole_coupling_size_MHz": 6.15, "highest_NQR_line_MHz": 1.84}}}, "ground_state": {"method": "r²SCAN+U", "program": "dft", "energy_above_hull_meV_per_atom": 8, "magnetic_order": "antiferromagnetic"}, "notes_on_the_results": {"notes": ["Among the atoms of O, Vzz lies along 3 different directions.", "By Löwdin's projections, O's p orbital along the axis of Vzz holds 1.53 electrons, and the two across it 1.78 each on average. These counts move charge from anions to cations, so they compare only between sites with like neighbours, and to about 0.03 electron. In our tests such counts followed large changes of a gradient, but not always those of about 10%.", "The remaining notes are on the crystal's structure and ground state.", "The crystal lies 8 meV per atom above another structure of this formula, one from the Materials Project in space group C2/m.", "In rougher runs, whose k-points may differ, another magnetic order lies only 1.3 meV per Cr above the one that is given, and has a gap in r²SCAN+U that is about 0.3 eV wider."]}, "run_times": {"this_property": ["r²SCAN+U single point with electric field gradients (20 atoms, 216 k-points, spin-polarised): 24 s on 16 vCPUs (AMD EPYC).", "r²SCAN+U single point (20 atoms, 216 k-points, spin-polarised): 24 s on 16 vCPUs (AMD EPYC).", "Together these used 13 vCPU-minutes."]}}